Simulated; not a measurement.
{"formula": "KNbOBr4", "space_group": "C2", "property": "one free layer's structure and bands, and the energy to peel it off the crystal", "method": {"name": "r²SCAN+rVV10, with HSE06 for the gap that is marked so", "program": "dft", "known_error": "In our tests its exfoliation energies lay within the wide scatter of measurements for three crystals and 35% under the one measurement for a fourth, the gaps of 11 monolayers were on average a fifth narrower than tunnelling spectra give on a substrate (which itself narrows them), and the ionisation energies of three dichalcogenides were within 0.15 eV of the usual values on a substrate, so that with the narrow gaps their affinities came out 0.4 to 0.6 eV too large, while wide-gap BN's ionisation energy was 1.5 eV too small. Those tests were all without HSE06."}, "notes": ["X lies along the layer's a, and Y along its b.", "The layer's values leave out spin–orbit coupling.", "The shortest contact between the crystal's layers is Br–Br.", "The layer was relaxed with about 14 Å of vacuum between its images, keeping its symmetry, and wasn't tested for distortions or unstable vibrations. Its cell is converged to about 0.3% by its stress, with any steps made between relaxations in fixed cells.", "The space group and the ground state are the bulk crystal's, as are the sizes of the errors in the later notes, though their warnings about the method hold for the layer too.", "The remaining notes are on the crystal's structure and ground state.", "The gap of a halide in r²SCAN+rVV10 is typically 25 to 35% too narrow, by our tests."], "caution": "Some of these results are doubtful; see the notes after them.", "structure": {"free_layer": {"layer_group_in_its_standard_setting": "pm2m", "cell": {"a": 4.0, "b": 7.527, "gamma": 90.0}, "columns": ["element", "x", "y", "height_Å"], "atoms": [["K", 0.0019, 0.0, 0.0], ["Nb", 0.4384, 0.5, 0.0], ["O", 0.9984, 0.5, 0.0], ["Br", 0.5066, 0.2623, -1.804], ["Br", 0.5066, 0.7377, -1.804], ["Br", 0.5066, 0.2623, 1.804], ["Br", 0.5066, 0.7377, 1.804]], "relaxed_in": "r²SCAN+rVV10"}, "bulk_crystal": {"cell": {"a": 13.173, "b": 4, "c": 7.527, "beta": 107.1}, "sites": [["K", "2a", 0, 0, 0], ["Nb", "2b", 0, 0.5642, 0.5], ["O", "2b", 0, 0.0046, 0.5], ["Br", "4c", 0.1412, 0.4952, 0.3326], ["Br", "4c", 0.1448, 0.4959, 0.8109]], "relaxed_in": "r²SCAN+rVV10", "starting_structure": "a calculated one, made by putting other elements into a structure from the Materials Project or the Crystallography Open Database and relaxing it with the learned potential PET-OMat"}}, "values": {"exfoliation_energy_meV_per_Å2": 13.8, "exfoliation_energy_meV_per_atom": 60, "layer_band_gap_eV": 2.02, "layer_gap_is_direct": null, "layer_least_direct_gap_eV": 2.11, "layer_least_direct_gap_at": "Γ", "layer_band_gap_hse06_eV": 2.75, "layer_ionisation_energy_eV": 7.4, "layer_electron_affinity_eV": 5.37, "layer_magnetic_order": "none", "layer_thickness_between_outermost_nuclei_Å": 3.61, "layer_strain_when_freed_percent": 0.0, "layer_spacing_in_the_crystal_Å": 6.3, "shortest_contact_between_layers_Å": 3.78}, "ground_state": {"method": "r²SCAN+rVV10", "program": "dft", "energy_above_hull_meV_per_atom": 0, "magnetic_order": "none"}, "notes_on_the_results": {"notes": ["The layer's gap comes out indirect, with its valence top at X and its conduction bottom at Γ, but by under 0.1 eV, too little for the method to settle.", "In HSE06, by the DFT code, at the same positions and without spin–orbit coupling, the layer's gap is 2.75 eV, indirect by 0.11 eV. The crystal's gap in HSE06 is 2.79 eV."]}, "run_times": {"this_property": ["r²SCAN+rVV10 single point, 5 runs (7 atoms): from 7 s (18 k-points, cell with vacuum) to 13 s (90 k-points) on 4 vCPUs (AMD EPYC), summing to 52 s.", "r²SCAN+rVV10 relaxation in a fixed cell, 3 runs (7 atoms, 18 k-points, cell with vacuum): from 12 s (5 steps) to 21 s (6 steps) on 4 vCPUs (AMD EPYC), summing to 51 s.", "r²SCAN+rVV10 single point with band energies (7 atoms, 18 k-points, bands at 45 k-points, cell with vacuum): 11 s on 16 vCPUs (AMD EPYC).", "r²SCAN+rVV10 single point with band energies, 2 runs (7 atoms, 18 k-points, cell with vacuum): 13 s (bands at 16 k-points) and 18 s (bands at 28 k-points) on 4 vCPUs (AMD EPYC).", "HSE06 single point with band energies (7 atoms, 24 k-points, bands at 2 k-points, cell with vacuum): 16 s on 32 vCPUs (AMD EPYC).", "HSE06 single point with band energies (7 atoms, 60 k-points, bands at 2 k-points): 13 s on 16 vCPUs (AMD EPYC).", "Together these used 24 vCPU-minutes."]}}